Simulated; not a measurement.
{"formula": "CaNi2Zn3", "space_group": "P6/mmm", "property": "optical response and colour of a metal", "method": {"name": "r²SCAN", "program": "dft", "known_error": "In our tests on 21 metals, its reflectance near 633 nm missed the measured one by 4 percentage points in the median, but by 19 to 28 in copper, TiN and AuAl₂, and in an earlier test by 38 in VN."}, "notes": ["The spectrum is that of independent particles, without local fields or spin–orbit coupling. The free electrons' damping isn't calculated, but taken as 0.1 eV. The transitions between bands are smeared by 0.1 eV, and their lifetimes, which would smooth peaks and dips, are left out.", "A reflectance is a flat surface's at normal incidence, and the colour is that of its mirror reflection in daylight. They and ε are means over polarisations. The film is free-standing and has that mean ε, and the sunlight is AM1.5G. The sphere is far smaller than the wavelength, and a value for a range is a mean over photon energy.", "The lowest plasmon is taken as the first energy at which ε₁ rises through zero with an ε₂ under 2, or under 5 if that zero is sharp. The strongest peak of energy loss can lie far higher. Over 8 eV ε₁ often grazes zero, so the plasmon can be many eV wide, and another zero could have counted. Its energy hasn't been tested against measurement."], "structure": {"cell": {"a": 8.886, "c": 4.047}, "sites": [["Ca", "1a", 0, 0, 0], ["Ca", "2d", "1/3", "2/3", 0.5], ["Ni", "6l", 0.1817, 0.3634, 0], ["Zn", "3f", 0.5, 0, 0], ["Zn", "6k", 0.2912, 0, 0.5]], "relaxed_in": "r²SCAN", "starting_structure": "a calculated one from the Materials Project"}, "values": {"unscreened_plasma_energy_of_free_electrons_eV": 4.62, "least_unscreened_plasma_energy_over_polarisations_eV": 3.63, "polarisation_of_plasmon_and_onset": "along c", "lowest_plasmon_eV": 12.52, "interband_onset_eV": null, "reflectance_percent": {"450 nm": 50, "550 nm": 54, "633 nm": 59, "650 nm": 60}, "permittivity_at_633_nm": {"ε1": -5.7, "ε2": 13}, "interband_ε2": {"0.5 eV": 86, "0.75 eV": 41, "1 eV": 31, "1.25 eV": 18, "1.5 eV": 14, "2 eV": 13, "3 eV": 10, "5 eV": 4.2}, "plasmonic_quality_−ε1/ε2_at_633_nm": 0.43, "colour_CIELAB": {"L*": 79, "a*": 2, "b*": 4, "C*": 4}, "sunlight_absorbed_by_an_opaque_piece_percent": 35, "daylight_through_a_10_nm_film_percent": 33, "width_of_hyperbolic_range_eV": 0.0, "absorption_of_a_small_sphere_in_water_um2_per_um3": {"400 to 700 nm": 22, "700 to 1350 nm": 5.5}, "mean_interband_ε2_from_800_to_2500_nm": 32}, "ground_state": {"method": "r²SCAN", "program": "dft", "energy_above_hull_meV_per_atom": 0, "magnetic_order": "none"}, "notes_on_the_results": {"notes": ["The free electrons' plasma energy is 4.62 eV (3.6 across c and 6.1 along c). The plasmon is given for light polarised along c, where the crystal conducts best. That polarisation's ε₁ first rises through zero at 6.69 eV, but with an ε₂ of 2.5 that is too damped to count as a plasmon. With such a loss a zero counts only if its width is under a fifth of its energy, and this one's width is 1.72 eV. The lowest zero that is sharp, or has little loss, is the plasmon at 12.52 eV.", "For light polarised along c, the ε₂ of the transitions between bands is already over 1 at 0.3 eV, the lowest energy that is looked at, so no onset is given. A clear window, in which it stays under 1 just above the plasmon, is looked for only where the plasmon lies under 5 eV.", "At 633 nm, depending on the polarisation, it reflects 57% across c and 63% along c, a contrast of 6 points.", "The absorption of a small sphere of it in water has no strong, clear peak between 0.5 and 5 eV, but rises to 107 μm² per μm³ by 5 eV. The sphere's plasmon needs ε₁ near −3.5 and a small ε₂.", "From 6.70 eV to 7.45 eV, ε₁ is negative for one polarisation and positive for another. But to count as hyperbolic it has to be larger in size than ε₂ in both, and no such range is 0.05 eV wide. Within that stretch it comes nearest at 7.00 eV, where ε is −0.64 + 3.6i across c and 0.80 + 3.1i along c."]}, "run_times": {"this_property": ["r²SCAN single point with independent-particle optics (18 atoms, 275 k-points, 129 empty bands): 78 min on 4 vCPUs (AMD EPYC)."]}}